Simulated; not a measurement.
{"formula": "ZnGa2Se4", "space_group": "P-42m", "property": "doping limits", "method": {"name": "r²SCAN supercells of the charged native defects, at one k-point, corrected for their size, and set against HSE06's band edges", "program": "VASP 6.6.1, with our DFT code for the band edges and the permittivity, and pydefect 0.10.1 for the correction", "known_error": "Where two crystals' limits differed by 0.75 eV or more, the one with the lower value had reached the higher measured carrier density in 26 of 26 p-type pairs, mostly against three oxides, and 36 of 47 n-type ones, and in wide gaps the limits can be too hopeful by 0.7 eV or more."}, "notes": ["The limits are from vacancies of Zn, Ga and Se; interstitial Zn, Ga and Se; the antisites Se on Zn, Se on Ga, Zn on Se, Ga on Se, Ga on Zn and Zn on Ga. Net charges are in brackets, with any spin. With its electrons paired, each is taken at its usual charges, or, if it has none, at growing charges of both signs, up to one that is too great for it, and beyond 4 only as far as its ions' full charges lead. Unpaired electrons are tried where one of those states has a level for them. A listed state needn't be the defect's stable one anywhere in the gap, and at a high charge may include carriers that the host traps beside it. The supercell has 56 atoms, and its images lie 11.3 Å apart. There, at one mean-value k-point, away from Γ, VASP relaxed 56 defect structures with PBEsol, and then, with r²SCAN, each defect's best at each charge that it held. A relaxation stops, often at its first step in the second functional, once it is predicted to gain under 4 meV more in the first or 8 meV in the second, and that gain is counted. One that runs out of steps may have up to 50 meV left. The size correction (after Kumagai and Oba) uses a static permittivity of 9.9 to 10.2 by axis.", "A limit is the Fermi level at which the first of these native defects costs nothing, and says nothing of whether a dopant dissolves or is shallow.", "The remaining notes are on the crystal's structure and ground state.", "The gap in r²SCAN is typically 20 to 30% too narrow, by our tests."], "caution": "The crystal's structure or ground state is in some doubt; see the notes after the results.", "values": {"host_band_gap_eV": 2.17, "p_type_limit_above_valence_band_eV": 0.75, "n_type_limit_below_conduction_band_eV": 0.22, "growth_for_these_limits": "the best for each doping"}, "structure": {"cell": {"a": 5.463, "c": 5.635}, "sites": [["Zn", "1a", 0, 0, 0], ["Ga", "2f", 0.5, 0, 0.5], ["Se", "4n", 0.2659, 0.2659, 0.2394]], "relaxed_in": "r²SCAN", "starting_structure": "a calculated one from the Alexandria database"}, "ground_state": {"method": "r²SCAN", "program": "our DFT code", "energy_above_hull_meV_per_atom": 9, "magnetic_order": "none"}, "notes_on_the_results": {"notes": ["Aligned by the mean electrostatic potential, HSE06's valence-band top lies 0.29 eV below r²SCAN's, and its conduction-band bottom 0.22 eV above r²SCAN's, whose gap is 1.67 eV with the supercell's settings. The chemical potentials are bounded by the crystal's competing phases, calculated in our DFT code with r²SCAN at 0 K. Any lower form of its own formula is ignored.", "p-type limit: 0.75 eV, counted from the valence-band top into the gap. With the Fermi level there, Ga on Zn (+) costs nothing. This is in the growth that favours p-type doping most, with chemical potentials, counted from the elements at 0 K, of −1.70 eV for Zn, −1.82 eV for Ga and 0.00 eV for Se, in equilibrium with elemental Se and solid ZnSe from the Materials Project.", "In that growth, with the Fermi level at the valence-band top, the formation energies, in the order in which the donors would pin it, are −0.75 eV for Ga on Zn (+), −0.88 eV for interstitial Zn (2+), −0.55 eV for interstitial Ga (3+), 0.54 eV for Se on Zn (2+), 2.03 eV for Zn on Se (4+), 1.08 eV for the Se vacancy (2+), 1.31 eV for interstitial Ga (2+, spin 1/2), 2.33 eV for Ga on Se (3+), 2.61 eV for Zn on Se (3+, spin 1/2), 0.90 eV for Se on Ga (+), 0.91 eV for Se on Zn (+, spin 1/2), 2.41 eV for Zn on Se (2+), 3.01 eV for Ga on Se (2+, spin 1/2), 2.26 eV for the Se vacancy (+, spin 1/2), 2.37 eV for interstitial Ga (+) and 3.45 eV for Ga on Se (+). Where a defect costs more at a greater charge, by these energies it never takes that charge with the Fermi level in the gap. Ga on Zn (+) has 4 Se at 2.45 Å, where Zn had 4 Se at 2.46 Å.", "n-type limit: 0.22 eV, counted from the conduction-band bottom into the gap. With the Fermi level there, Zn on Ga (−) costs nothing. By HSE06's edges that is too near the edge to tell whether n-type doping is hindered. This is in the growth that favours n-type doping most, with chemical potentials, counted from the elements at 0 K, of −1.07 eV for Zn, −0.64 eV for Ga and −0.75 eV for Se, in equilibrium with solid Ga₇Se₁₀ (structure by analogy) and solid GaSe from the Materials Project. The limit depends on how stable solid Ga₇Se₁₀ really is, for which only a predicted structure was used.", "In that growth, with the Fermi level at the conduction-band bottom, the formation energies, in the order in which the acceptors would pin it, are −0.22 eV for Zn on Ga (−), −0.29 eV for the Zn vacancy (2−), 0.93 eV for the Ga vacancy (3−), 0.64 eV for the Zn vacancy (−, spin 1/2), 1.29 eV for the Ga vacancy (2−, spin 1/2), 1.61 eV for the Se vacancy (2−), 4.02 eV for Ga on Se (3−), 3.28 eV for Zn on Se (2−), 3.80 eV for interstitial Se (2−), 1.93 eV for the Se vacancy (−, spin 1/2), 2.00 eV for Ga on Se (−), 3.10 eV for Zn on Se (−, spin 1/2) and 3.62 eV for interstitial Se (−, spin 1/2). Where a defect costs more at a greater charge, by these energies it never takes that charge with the Fermi level in the gap. Zn on Ga (−) has 4 Se at 2.45 Å, where Ga had 4 Se at 2.43 Å.", "Se on Zn (4+), Se on Zn (3+), Se on Ga (3+), Se on Ga (2+), Ga on Se (5+) and Ga on Se (4+) are left out, since each doesn't hold that charge here, and takes electrons from the valence band or from distant atoms. Zn on Se (4−), Zn on Se (3−), Ga on Se (2−) and Ga on Zn (−) are left out, since each doesn't hold that charge here, and gives electrons to the conduction band or to distant atoms. Whether a defect holds a charge was tested only in PBEsol or r²SCAN, so a state that is left out might be held with the Fermi level between r²SCAN's band edge and HSE06's. The n-type limit lies beyond r²SCAN's own band edge, so such a state could pin the Fermi level sooner. A hole or an electron in a wide orbital that is made of a band's own states is taken to move with that band's edge from r²SCAN to HSE06. The formation energies above include that change, which is 0.22 eV for interstitial Ga (2+, spin 1/2) and 0.44 eV for Ga on Se (3−).", "The remaining notes are on the crystal's structure and ground state.", "The crystal lies 9 meV per atom above another structure of this formula, one from the Materials Project in space group I-4."]}, "run_times": {"this_property": ["Our DFT code, r²SCAN single point (7 atoms, 54 k-points): 7 s on 4 vCPUs (Intel Xeon).", "Our DFT code, HSE06 single point with band energies, 2 runs (7 atoms, 54 k-points, bands at 1 k-point): 20 to 42 s each on 16 vCPUs.", "Our DFT code, r²SCAN single point with band energies (7 atoms, 108 k-points, bands at 4 k-points): 8 s on 4 vCPUs (Intel Xeon).", "Our DFT code, r²SCAN DFPT Γ-point phonons, permittivity and Born charges with their ground state (7 atoms, 5×5×5 k-mesh, further k-points of its own for the field's response): 29 s on 16 vCPUs (AMD EPYC).", "pydefect, finite-size charge corrections, 85 runs: 1 to 3 s each on 4 vCPUs (AMD EPYC), summing to 3.2 min.", "Its runs, timed or not, include those on the perfect crystal, and any on an element, but not those behind its hull of competing phases."]}}